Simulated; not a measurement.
{"formula": "Y4SiTeSe2", "space_group": "P2/m", "property": "relaxed structure and formation energy", "method": {"name": "r²SCAN+rVV10", "program": "dft"}, "notes": ["A learned potential took the relaxation's first steps, and DFT finished it. No distortion of lower symmetry was looked for, except any that an order of spins or orbitals brings, so the crystal may be unstable against one.", "The values with spin–orbit coupling rest on a further run, with no atom moved. All the others leave it out.", "The hull is built from a list of measured and predicted phases of these elements, in the same method. Most of those were relaxed by a learned potential and then loosely by DFT, which in a few left the potential's cell as it was.", "In our tests the cohesive energies of 22 transition metals missed by 0.4 eV per atom on average, and a compound carries its elements' errors in proportion.", "The states at the Fermi level are averaged over about 0.1 eV.", "A label such as Y1 counts that element's sites, in the structure's order.", "The formation energy is relative to hcp Y (ferromagnetic in r²SCAN+rVV10, unlike the real metal; the moments lower that metal by about 40 meV per Y atom), diamond Si, trigonal Te and trigonal Se.", "Our list of phases has no other structure of this formula, so none was compared."], "structure": {"cell": {"a": 7.148, "b": 4.139, "c": 7.299, "beta": 109.27}, "sites": [["Y", "2m", 0.2559, 0, 0.7759], ["Y", "2n", 0.2421, 0.5, 0.2295], ["Si", "1a", 0, 0, 0], ["Te", "1f", 0, 0.5, 0.5], ["Se", "1e", 0.5, 0.5, 0], ["Se", "1g", 0.5, 0, 0.5]], "relaxed_in": "r²SCAN+rVV10", "before_relaxation": {"source": "a calculated one from the Alexandria database", "space_group": "P2/m", "cell": {"a": 7.18, "b": 4.16, "c": 7.353, "beta": 109.32}, "sites": [["Y", "2m", 0.2552, 0, 0.7768], ["Y", "2n", 0.2414, 0.5, 0.2287], ["Si", "1a", 0, 0, 0], ["Te", "1f", 0, 0.5, 0.5], ["Se", "1e", 0.5, 0.5, 0], ["Se", "1g", 0.5, 0, 0.5]]}}, "values": {"formation_energy_eV_per_atom": -1.705, "energy_above_hull_meV_per_atom": 33, "cohesive_energy_eV_per_atom": 5.47, "band_gap_eV": 0.0, "states_at_fermi_level_per_eV_per_atom": 0.33, "unenhanced_sommerfeld_coefficient_mJ_per_K2_per_mol_of_atoms": 0.78, "density_g_per_cm3": 5.45, "volume_Å3_per_atom": 25.48, "magnetic_order": "none", "formation_energy_with_spin_orbit_eV_per_atom": -1.702, "band_gap_with_spin_orbit_eV": 0.0, "states_at_fermi_level_with_spin_orbit_per_eV_per_atom": 0.33, "dimensions_of_bonding": 3, "is_polar": false, "nearest_neighbours_Å": {"Y–Si": 2.83, "Y–Se": 2.85, "Y–Te": 3.02}, "neighbours": {"Y1": "1 Si at 2.83 Å, 3 Se (2 at 2.85 and 1 at 3.07 Å) and 2 Te at 3.04 Å", "Y2": "2 Si at 2.86 Å, 3 Se (1 at 2.87 and 2 at 3.03 Å) and 1 Te at 3.02 Å", "Si": "6 Y (2 at 2.83 and 4 at 2.86 Å) [octahedron]", "Te": "6 Y (2 at 3.02 and 4 at 3.04 Å)", "Se1": "6 Y (4 at 2.85 and 2 at 2.87 Å)", "Se2": "6 Y (4 at 3.03 and 2 at 3.07 Å)"}, "shortest_distances_of_other_pairs_Å": {"Y–Y": 3.92}, "lowest_mixture_of_other_formulas": [{"formula": "Y5SiSe4", "space_group": "I4/m", "share_of_atoms": 0.625, "formation_energy_eV_per_atom": -1.905, "structure_is_from": "Alexandria"}, {"formula": "Y3SiTe2", "space_group": "Fddd", "share_of_atoms": 0.375, "formation_energy_eV_per_atom": -1.46, "structure_is_by_analogy": true}], "energy_above_that_mixture_meV_per_atom": 33}, "notes_on_the_results": {"notes": ["Through its 2 Te and 3 Se, Y1 shares edges with 8 Y, and corners with 9 Y (Y–Se/Te–Y 85 to 180°). Through its 1 Te and 3 Se, Y2 shares edges with 5 Y, and corners with 10 Y (Y–Se/Te–Y 85 to 180°). That count leaves out Si.", "No lower state came from starting with parallel spins."], "on_the_method": {"known_error": "On compounds with a large volume per atom in our tests, it missed measured formation enthalpies by 0.06 eV per atom and volumes by 1.7% on average. Its competing phases and elements may have used any of our builds. Put on one zero, their energies agreed within 0.13 meV per atom in nine of ten, but about one magnetic run in fifty ended in another state."}}, "run_times": {"relaxation_and_ground_state": ["The learned potential PET-MAD, first guess at the structure, which DFT may not use (8 atoms): 12 s on 4 vCPUs (AMD EPYC).", "r²SCAN+rVV10 single point, 2 runs (8 atoms): 10 s (144 k-points, light settings) and 19 s (48 k-points, spin-polarised) on 4 vCPUs (AMD EPYC).", "r²SCAN+rVV10 single point, 3 runs (8 atoms): from 5 s (144 k-points, spin-polarised, light settings) to 8 s (420 k-points) on 16 vCPUs (AMD EPYC), summing to 20 s.", "r²SCAN+rVV10 relaxation (8 atoms, 200 k-points, 5 steps): 12 s on 16 vCPUs (AMD EPYC).", "r²SCAN+rVV10 single point with band energies (8 atoms, 240 k-points, bands at 324 k-points): 12 s on 16 vCPUs (AMD EPYC).", "r²SCAN+rVV10 single point with density of states (8 atoms, 96 k-points, 768-point k-mesh for the density of states): 9 s on 16 vCPUs (AMD EPYC).", "r²SCAN+rVV10+SOC single point with density of states (8 atoms, 96 k-points, 768-point k-mesh for the density of states): 32 s on 16 vCPUs (AMD EPYC).", "Together these used 25 vCPU-minutes."]}}